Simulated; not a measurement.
{"formula": "BaSrMnTe3", "space_group": "Pnma", "property": "relaxed structure and formation energy", "method": {"name": "r²SCAN+rVV10", "program": "dft"}, "notes": ["A learned potential took the relaxation's first steps, and DFT finished it. No distortion of lower symmetry was looked for, except any that an order of spins or orbitals brings, so the crystal may be unstable against one.", "The values with spin–orbit coupling rest on a further run, with no atom moved and the spins started along c. All the others leave it out.", "The hull is built from a list of measured and predicted phases of these elements, in the same method. Most of those were relaxed by a learned potential and then loosely by DFT, which in a few left the potential's cell as it was.", "In our tests the cohesive energies of 22 transition metals missed by 0.4 eV per atom on average, and a compound carries its elements' errors in proportion.", "A label such as Te1 counts that element's sites, in the structure's order.", "Our list of phases has no other structure of this formula, so none was compared.", "Its gap is called direct or indirect in the zone of the magnetic cell, which is twice as large as the crystal's primitive cell and folds its bands.", "Without a U, the gap in r²SCAN+rVV10 of a compound with moments on an open d shell can be several times too narrow.", "With spin–orbit coupling a gap in r²SCAN+rVV10 is usually too narrow, so it needn't be nearer the real one than the gap without.", "r²SCAN+rVV10 can choose the wrong magnetic order, or give one to a crystal that really has none."], "caution": "Some of these results are doubtful; see the notes after them.", "structure": {"cell": {"a": 9.586, "b": 4.586, "c": 18.953}, "sites": [["Ba", "4c", 0.2441, 0.25, 0.0389], ["Sr", "4c", 0.0742, 0.25, 0.7832], ["Mn", "4c", 0.1321, 0.25, 0.3624], ["Te", "4c", 0.0051, 0.25, 0.6014], ["Te", "4c", 0.1907, 0.25, 0.2236], ["Te", "4c", 0.3867, 0.25, 0.4216]], "relaxed_in": "r²SCAN+rVV10", "before_relaxation": {"source": "a calculated one from the Open Quantum Materials Database", "space_group": "Pnma", "cell": {"a": 9.623, "b": 4.633, "c": 19.062}, "sites": [["Ba", "4c", 0.2464, 0.25, 0.0379], ["Sr", "4c", 0.0784, 0.25, 0.7824], ["Mn", "4c", 0.1325, 0.25, 0.3616], ["Te", "4c", 0.0045, 0.25, 0.6025], ["Te", "4c", 0.187, 0.25, 0.2236], ["Te", "4c", 0.3854, 0.25, 0.4208]]}}, "values": {"formation_energy_eV_per_atom": -1.56, "energy_above_hull_meV_per_atom": 23, "cohesive_energy_eV_per_atom": 4.08, "band_gap_eV": 1.54, "gap_is_direct": true, "least_direct_gap_eV": 1.54, "density_g_per_cm3": 5.28, "volume_Å3_per_atom": 34.71, "magnetic_order": "antiferromagnetic", "kind_of_order_is_decided_in_this_method": true, "net_moment_μB_per_formula_unit": 0.0, "formation_energy_with_spin_orbit_eV_per_atom": -1.552, "band_gap_with_spin_orbit_eV": 1.44, "dimensions_of_bonding": 3, "is_polar": false, "nearest_neighbours_Å": {"Mn–Te": 2.69, "Sr–Te": 3.41, "Ba–Te": 3.43}, "neighbours": {"Ba": "7 Te at 3.43 to 3.65 Å", "Sr": "7 Te at 3.41 to 3.51 Å", "Mn": "4 Te (2 at 2.69 and 2 at 2.73 Å) [MnTe₄ tetrahedron, angles 103 to 114°]", "Te1": "2 Mn at 2.73 Å (114° apart), 1 Sr at 3.51 Å and 3 Ba (2 at 3.53 and 1 at 3.65 Å)", "Te2": "1 Mn at 2.69 Å, 4 Sr (2 at 3.41 and 2 at 3.42 Å) and 1 Ba at 3.54 Å", "Te3": "1 Mn at 2.69 Å, 3 Ba (2 at 3.43 and 1 at 3.51 Å) and 2 Sr at 3.50 Å"}, "shortest_distances_of_other_pairs_Å": {"Sr–Mn": 3.93}, "lowest_mixture_of_other_formulas": [{"formula": "Ba2MnTe3", "space_group": "Pnma", "share_of_atoms": 0.5, "formation_energy_eV_per_atom": -1.617, "structure_is_from": "the Materials Project"}, {"formula": "SrTe", "space_group": "Fm-3m", "share_of_atoms": 0.333, "formation_energy_eV_per_atom": -2.04, "structure_is_from": "the Materials Project"}, {"formula": "MnTe", "space_group": "P4/nmm", "share_of_atoms": 0.167, "formation_energy_eV_per_atom": -0.568, "structure_is_from": "our own calculations"}], "energy_above_that_mixture_meV_per_atom": 23}, "notes_on_the_results": {"notes": ["Through its 7 Te, Ba shares edges with 6 Ba, 5 Sr and 3 Mn, and corners with 3 Sr and 4 Mn. Through its 7 Te, Sr shares faces with 2 Sr, edges with 5 Ba, 2 Sr and 4 Mn, and corners with 3 Ba and 4 Sr. Through its 4 Te, Mn shares edges with 3 Ba and 4 Sr, and corners with 4 Ba and 2 Mn (Mn–Te–Mn 114°).", "The formation energy is relative to bcc Ba, fcc Sr (ferromagnetic in r²SCAN+rVV10, unlike the real metal; the moments lower that metal by about 8 meV per Sr atom), antiferromagnetic δ-Mn (lower in r²SCAN+rVV10 than its usual form) and trigonal Te.", "The MnTe in the mixture lies 12 meV per atom below its usual form, which is in space group P6_3/mmc (COD 1537607).", "Its band edges weren't searched for again with spin–orbit coupling, so its gap with that may be too wide."], "on_the_method": {"known_error": "On compounds with a large volume per atom in our tests, it missed measured formation enthalpies by 0.06 eV per atom and volumes by 1.7% on average. Its competing phases and elements may have used any of our builds. Put on one zero, their energies agreed within 0.13 meV per atom in nine of ten, but about one magnetic run in fifty ended in another state."}}, "run_times": {"relaxation_and_ground_state": ["The learned potential PET-OMat, first guess at the structure, which DFT may not use (24 atoms): 20 s on 4 vCPUs (AMD EPYC).", "r²SCAN+rVV10 single point, 12 runs (spin-polarised): from 8 s (24 atoms, 12 k-points, light settings) to 76 s (48 atoms, 24 k-points) on 16 vCPUs, summing to 4.8 min.", "r²SCAN+rVV10 single point, 3 runs (24 atoms, 8 k-points, spin-polarised, light settings): 28 to 38 s each on 4 vCPUs (Intel Xeon), summing to 1.7 min.", "r²SCAN+rVV10 relaxation, 2 runs (spin-polarised, 5 steps): 20 s (24 atoms, 12 k-points) and 97 s (48 atoms, 8 k-points) on 16 vCPUs.", "r²SCAN+rVV10 single point with band energies, 3 runs (48 atoms, spin-polarised): from 38 s (4 k-points, bands at 11 k-points) to 2.3 min (24 k-points, bands at 5 k-points) on 16 vCPUs, summing to 4.9 min.", "r²SCAN+rVV10+SOC single point with band energies (48 atoms, 4 k-points, bands at 11 k-points): 4.8 min on 16 vCPUs (Intel Xeon).", "Together these used 4.5 vCPU-hours."]}}